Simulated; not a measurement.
{"formula": "Cs8Ta6O19", "space_group": "I4/m", "property": "electric field gradients and quadrupole couplings", "method": {"name": "r²SCAN", "program": "dft", "known_error": "In our tests on 74 crystals, 83 quadrupole couplings of various elements lay typically 10% from the measured ones, and within 25% four times in five, though small ones can be far off."}, "notes": ["The gradients are for atoms at rest. Vzz is the tensor's principal value of largest size. A coupling is the size of eQVzz/h, for the isotope's tabulated quadrupole moment Q (Stone, IAEA, INDC(NDS)-0833, 2021). A site's number counts its element's sites in the structure's order.", "Spin–orbit coupling is left out, which can move the gradients at and beside Ta. In our tests it moved some heavy elements' by next to nothing, and Bi's in Bi₂Se₃ by over half.", "The remaining notes are on the crystal's structure and ground state.", "In a wide-gap oxide of Ti, V, Nb, Ta, Mo or W, the gap in r²SCAN is typically 0 to 15% below the measured edge of absorption, by our tests."], "caution": "Some of these results are doubtful; see the notes after them.", "values": {"sites": {"Cs": {"Vzz_1e21_V_per_m2": 14.7, "asymmetry": 0.82, "isotope": "133Cs", "quadrupole_coupling_size_MHz": 1.22, "highest_NQR_line_MHz": 0.243}, "Ta1": {"Vzz_1e21_V_per_m2": 12.4, "asymmetry": 0.0, "isotope": "181Ta", "quadrupole_coupling_size_MHz": 954, "highest_NQR_line_MHz": 204}, "Ta2": {"Vzz_1e21_V_per_m2": 18.0, "asymmetry": 0.43, "isotope": "181Ta", "quadrupole_coupling_size_MHz": 1379, "highest_NQR_line_MHz": 290}, "O1": {"Vzz_1e21_V_per_m2": 0.33, "asymmetry": 0.0, "Vzz_axis": "along c (towards a neighbouring Ta)", "isotope": "17O", "quadrupole_coupling_size_MHz": 0.206, "highest_NQR_line_MHz": 0.062}, "O2": {"Vzz_1e21_V_per_m2": -2.44, "asymmetry": 0.0, "Vzz_axis": "along c (towards a neighbouring Ta)", "isotope": "17O", "quadrupole_coupling_size_MHz": 1.51, "highest_NQR_line_MHz": 0.453}, "O3": {"Vzz_1e21_V_per_m2": -2.13, "asymmetry": 0.71, "Vzz_axis": "along c", "isotope": "17O", "quadrupole_coupling_size_MHz": 1.32, "highest_NQR_line_MHz": 0.366}, "O4": {"Vzz_1e21_V_per_m2": -2.68, "asymmetry": 0.14, "Vzz_axis": "at right angles to c (towards a neighbouring Ta)", "isotope": "17O", "quadrupole_coupling_size_MHz": 1.66, "highest_NQR_line_MHz": 0.496}, "O5": {"Vzz_1e21_V_per_m2": -2.01, "asymmetry": 0.15, "Vzz_axis": "at right angles to c", "isotope": "17O", "quadrupole_coupling_size_MHz": 1.24, "highest_NQR_line_MHz": 0.371}}}, "structure": {"cell": {"a": 9.955, "c": 14.011}, "sites": [["Cs", "16i", 0.0819, 0.2842, 0.3511], ["Ta", "4e", 0, 0, 0.167], ["Ta", "8h", 0.108, 0.2125, 0], ["O", "2a", 0, 0, 0], ["O", "4e", 0, 0, 0.2966], ["O", "8h", 0.0826, 0.7377, 0], ["O", "8h", 0.2039, 0.3671, 0], ["O", "16i", 0.0913, 0.1745, 0.1395]], "relaxed_in": "r²SCAN", "starting_structure": "a measured one from the Crystallography Open Database"}, "ground_state": {"method": "r²SCAN", "program": "dft", "energy_above_hull_meV_per_atom": 0, "magnetic_order": "none"}, "notes_on_the_results": {"notes": ["By Löwdin's projections, O2's p orbital along the axis of Vzz holds 1.63 electrons, and the two across it 1.60 each on average; O3's p orbital along the axis of Vzz holds 1.67 electrons, and the two across it 1.63 each on average; O4's p orbital along the axis of Vzz holds 1.62 electrons, and the two across it 1.61 each on average. These counts move charge from anions to cations, so they compare only between sites with like neighbours, and to about 0.03 electron. In our tests an imbalance of under 0.2 electron followed the gradient poorly.", "Where the asymmetry is near 1, Vzz's sign and axis say little."]}, "run_times": {"this_property": ["r²SCAN single point with electric field gradients (33 atoms, 4×4×4 k-mesh): 11 s on 16 vCPUs (AMD EPYC).", "r²SCAN single point (33 atoms, 4×4×4 k-mesh): 19 s on 16 vCPUs (AMD EPYC).", "Together these used 8.0 vCPU-minutes."]}}